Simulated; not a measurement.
{"formula": "BaNb7O9", "space_group": "P4/mmm", "property": "Bader charges", "method": {"name": "r²SCAN, with Bader's analysis of the density", "program": "our DFT code", "known_error": "In our tests on over 100 crystals, our DFT code's and VASP's mean charges of an element differed by 0.01 e in the median, and by about 0.3 e at most, in perchlorates, where our DFT code's match a calculation with all the electrons."}, "notes": ["Sites are numbered by element in the order of the structure's list, and are given only where an element's atoms differ by 0.05 e or more.", "A Bader charge is not an oxidation state: in a salt it's usually smaller, and in an alloy it also counts how the atoms share the space.", "Our own script averages the atoms' charges, and gives any maximum of the density on a bond between two like atoms of a non-metal or metalloid to those atoms.", "Electrons between the atoms, as in an electride, count as an atom's unless the density has a maximum there."], "structure": {"cell": {"a": 4.2, "c": 12.451}, "sites": [["Ba", "1a", 0, 0, 0], ["Nb", "1d", 0.5, 0.5, 0.5], ["Nb", "2h", 0.5, 0.5, 0.1684], ["Nb", "4i", 0, 0.5, 0.3284], ["O", "1c", 0.5, 0.5, 0], ["O", "2e", 0, 0.5, 0.5], ["O", "2g", 0, 0, 0.3344], ["O", "4i", 0, 0.5, 0.1609]], "relaxed_in": "r²SCAN", "starting_structure": "a measured one from the Crystallography Open Database"}, "values": {"mean_charges_e": {"Ba": 1.61, "Nb": 1.46, "O": -1.32}, "charges_of_unlike_sites_e": {"Nb1": 1.38, "Nb2": 1.85, "Nb3": 1.29}, "mean_basin_volumes_Å3": {"Ba": 22.1, "Nb": 13.0, "O": 11.9}}, "ground_state": {"method": "r²SCAN", "program": "our DFT code", "energy_above_hull_meV_per_atom": 0, "magnetic_order": "none"}, "run_times": {"this_property": ["Our DFT code, r²SCAN single point with Bader charges (17 atoms, 392 k-points): 25 s on 4 vCPUs (AMD EPYC)."]}}